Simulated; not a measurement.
{"formula": "LiLaMo2O8", "space_group": "I-4", "property": "relaxed structure and formation energy", "method": {"name": "r²SCAN", "program": "dft", "known_error": "On oxides and halides in our tests, it missed measured formation enthalpies by 0.07 eV per atom and volumes by 1% on average. Its competing phases and elements may have used any of our builds. Put on one zero, their energies agreed within 0.13 meV per atom in nine of ten, but about one magnetic run in fifty ended in another state."}, "notes": ["A learned potential took the relaxation's first steps, and DFT finished it. No distortion of lower symmetry was looked for, except any that an order of spins or orbitals brings, so the crystal may be unstable against one.", "The hull is built from a list of measured and predicted phases of these elements, in the same method. Most of those were relaxed by a learned potential and then loosely by DFT, which in a few left the potential's cell as it was.", "In our tests the cohesive energies of 22 transition metals missed by 0.4 eV per atom on average, and a compound carries its elements' errors in proportion.", "A label such as Mo1 counts that element's sites, in the structure's order.", "The formation energy is relative to bcc Li, double hcp La, bcc Mo and O₂ molecules.", "In a wide-gap oxide of Ti, V, Nb, Ta, Mo or W, the gap in r²SCAN is typically 0 to 15% below the measured edge of absorption, by our tests."], "values": {"formation_energy_eV_per_atom": -2.602, "energy_above_hull_meV_per_atom": 14, "cohesive_energy_eV_per_atom": 5.89, "band_gap_eV": 3.94, "gap_is_direct": true, "least_direct_gap_eV": 3.94, "density_g_per_cm3": 4.81, "volume_Å3_per_atom": 13.4, "magnetic_order": "none", "dimensions_of_bonding": 3, "is_polar": false, "nearest_neighbours_Å": {"Mo–O": 1.77, "Li–O": 2.46, "La–O": 2.47}, "neighbours": {"Li": "8 O (4 at 2.46 and 4 at 2.53 Å) [LiO₈ triangular dodecahedron]", "La": "8 O (4 at 2.47 and 4 at 2.53 Å) [LaO₈ triangular dodecahedron]", "Mo1": "4 O at 1.77 Å [MoO₄ tetrahedron]", "Mo2": "4 O at 1.78 Å [MoO₄ tetrahedron, angles 107 to 114°]", "O1": "1 Mo at 1.78 Å, 1 Li at 2.46 Å and 1 La at 2.53 Å", "O2": "1 Mo at 1.77 Å, 1 La at 2.47 Å and 1 Li at 2.53 Å"}, "shortest_distances_of_other_pairs_Å": {"Li–Mo": 3.75, "La–Mo": 3.75, "Li–La": 3.9, "Mo–Mo": 3.9}, "lowest_mixture_of_other_formulas": [{"formula": "La2Mo3O12", "space_group": "C2/c", "share_of_atoms": 0.708, "formation_energy_eV_per_atom": -2.736, "structure_is_from": "the Materials Project"}, {"formula": "Li2MoO4", "space_group": "R-3", "share_of_atoms": 0.292, "formation_energy_eV_per_atom": -2.323, "structure_is_from": "the Materials Project"}], "energy_above_that_mixture_meV_per_atom": 14}, "structure": {"cell": {"a": 5.305, "c": 11.429}, "sites": [["Li", "2a", 0, 0, 0], ["La", "2c", 0, 0.5, 0.25], ["Mo", "2b", 0, 0, 0.5], ["Mo", "2d", 0, 0.5, 0.75], ["O", "8g", 0.1437, 0.258, 0.8345], ["O", "8g", 0.1489, 0.7648, 0.4141]], "relaxed_in": "r²SCAN", "before_relaxation": {"source": "a calculated one from the Alexandria database", "space_group": "I-4", "cell": {"a": 5.363, "c": 11.579}, "sites": [["Li", "2a", 0, 0, 0], ["La", "2c", 0, 0.5, 0.25], ["Mo", "2b", 0, 0, 0.5], ["Mo", "2d", 0, 0.5, 0.75], ["O", "8g", 0.1452, 0.2561, 0.8344], ["O", "8g", 0.1471, 0.7618, 0.4135]]}}, "notes_on_the_results": {"notes": ["Through its 8 O, Li shares edges with 4 La, and corners with 8 Mo. Through its 8 O, La shares edges with 4 Li, and corners with 8 Mo. Through its 4 O, each Mo shares corners with 4 Li and 4 La.", "Another structure of this formula, one from the Materials Project in space group Pbca, lies 14 meV per atom below the crystal. That structure has a formation energy of −2.616 eV per atom and 14.2 Å³ per atom, and is listed with 96 atoms in its primitive cell. On its own mesh of k-points, that structure's gap is 4.1 eV in r²SCAN.", "No moments survive from a start with parallel spins.", "The band gap is direct, at Γ. The conduction bands are as low at the zone-boundary point k = (0, 0, 1), to within 0.01 eV. Here k is in the reciprocal axes of the conventional cell."]}, "run_times": {"relaxation_and_ground_state": ["The learned potential PET-MAD, first guess at the structure, which DFT may not use (12 atoms): 14 s on 4 vCPUs (AMD EPYC).", "r²SCAN single point (12 atoms, 75 k-points, spin-polarised): 10 s on 4 vCPUs (AMD EPYC).", "r²SCAN relaxation (12 atoms, 75 k-points, 5 steps): 17 s on 4 vCPUs (Intel Xeon).", "r²SCAN relaxation (12 atoms, 245 k-points, 2 steps): 7 s on 16 vCPUs (AMD EPYC).", "r²SCAN single point with band energies, 2 runs (12 atoms, 75 k-points): 10 s (bands at 6 k-points) and 16 s (bands at 81 k-points) on 4 vCPUs (Intel Xeon).", "Together these used 6.3 vCPU-minutes."]}}